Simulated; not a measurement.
{"title": "The residual resistivity of CoSi2 (fluorite) with C between the sites (begun at the place that a learned potential chose), 2.9 for each 100 of all its sites", "composition, at.%": {"Co": 32.4, "Si": 64.8, "C": 2.8}, "the perfect crystal": "CoSi2 (fluorite), Fm-3m (225)", "series": ["The residual resistivity of CoSi2 (fluorite) with C between the sites (begun at the place that a learned potential chose)", "The residual resistivity of CoSi2 (fluorite) with defects, about 3 for each 100 of all the crystal's sites", "The residual resistivity of conductors with C between the sites, about 3 for each 100 of all the crystal's sites"], "method": "The Kubo–Greenwood formula, summed by our own script on the levels and velocities of plane-wave PAW DFT in VASP 6.6.1, in r²SCAN, PBEsol and LDA, all on structures that PBEsol relaxed at 520 eV on 2×2×2 k-points. Each method has one self-consistent run on each cell, on 8 other inequivalent k-points, at 400 eV, with a Gaussian smearing of 0.1 eV and the PBE PAW datasets C, Si and Co. These cells have no spin, since PBEsol, begun with parallel moments, had kept none over 0.15 μB by the end of its relaxation, though its iterations can lose weak ones. A periodic cell conducts perfectly by itself, so each one's conductivity, as a mean over directions, was summed with an added scattering rate η of 0.1 to 0.5 eV (a Lorentzian's half width), and fitted to 1/(ρ + aη) + cη. The result is the cells' mean ρ, and the extrapolation is our own. The atoms are at rest, so it leaves out phonons, as well as grain boundaries, surfaces, spin–orbit coupling and localisation beyond the cell.", "structures found by": "Three supercells of different shapes each had 69 Co and 138 Si sites. In each, 6 C atoms were put at random, but at least 2.45 Å apart, on images of one place. That place is the lowest that the learned potential PET-MAD found for a lone one, by relaxing it from 5 holes and points between neighbours. Each guest's neighbours began displaced as the lone one's are, some by over 0.6 Å. Each cell was shaken and relaxed on PET-MAD, and PBEsol then relaxed its atoms and its cell. The disorder is frozen in, and wasn't annealed. We didn't calculate whether the crystal would hold so much, or would hold it in this form, so a real film may instead have other defects, clusters or a second phase.", "our tests": "We compared about 680 of our results with about 3 defects for each 100 sites, in PBEsol, with the dilute limit by another method and program, which they needn't match exactly. In hosts with ample carriers, about 530 defects with no spin gave a median of 0.99 times that limit, with four fifths between 0.78 and 1.22 times, and all between 0.3 and 2.5. Another 70 weak scatterers, whose limit is under 5 µΩ·cm, gave 0.8 to 2.3 times, and 34 that were run with spin 0.2 to 1.9. In semimetals and other hosts with few carriers, 46 gave 0.1 to 3.3 times. That leaves out the cases that we call unresolved and ten whose guests lay in another place, and no larger amount was compared. The functionals share these errors, so their spread is no bound on them.", "lab check": "This method narrowly passed its lab check on crystals. r²SCAN (or PBEsol, for three with moments) was off by a factor of 1.32 on average, where our limit for passing is 1.35, against the measured residual resistivities of 21 crystals with 2 to 26% of vacancies or solutes. It gave 0.6 to 1.3 times the measured value, but 3.5 times for one nitride whose perfect crystal is unstable. It put in the right order all ten pairs that differ only in amount, and whose measured values differ by over 20%. None had interstitials or exchanged atoms, and none was of NiAl, TiN, Ru, Mo, Rh or Ir.", "doubts": ["Some of these results are doubtful; see the notes after them."], "results": {"r²SCAN": {"the residual resistivity, in µΩ·cm": 62.8, "the same from each cell alone, µΩ·cm": [52.4, 69.6, 66.5], "the same from η of 0.2 to 0.6 eV, µΩ·cm": 67.2, "the same for the perfect crystal, which should give zero, µΩ·cm": 0.3, "states at the Fermi level, per eV and atom": 0.24, "the perfect crystal's states there": 0.31}, "PBEsol": {"the residual resistivity, in µΩ·cm": 61.0, "the same from each cell alone, µΩ·cm": [50.0, 67.1, 66.0], "the same from η of 0.2 to 0.6 eV, µΩ·cm": 65.3, "the same for the perfect crystal, which should give zero, µΩ·cm": 0.4, "states at the Fermi level, per eV and atom": 0.26, "the perfect crystal's states there": 0.34}, "LDA": {"the residual resistivity, in µΩ·cm": 60.8, "the same from each cell alone, µΩ·cm": [49.5, 66.9, 65.9], "the same from η of 0.2 to 0.6 eV, µΩ·cm": 65.1, "the same for the perfect crystal, which should give zero, µΩ·cm": 0.4, "states at the Fermi level, per eV and atom": 0.26, "the perfect crystal's states there": 0.34}}, "the methods' range, as % of their mean": 3, "the resistivity over the number of defects for each 100 of all the sites, µΩ·cm": {"r²SCAN": 22, "PBEsol": 21, "LDA": 21}, "each element's rough share of the states at the Fermi level within the atoms' spheres, in r²SCAN, %": {"Co": 77, "Si": 21, "C": 1}, "cells with as many guests that began elsewhere (each has its own random arrangements)": {"begun near sites of Co, with those atoms pushed between the sites instead": {"r²SCAN": {"their mean energy over these cells', eV for each guest": -0.19, "the residual resistivity, in µΩ·cm": 91.4}, "PBEsol": {"their mean energy over these cells', eV for each guest": -0.26, "the residual resistivity, in µΩ·cm": 90.2}, "LDA": {"their mean energy over these cells', eV for each guest": -0.23, "the residual resistivity, in µΩ·cm": 90.1}}, "begun at the place that a DFT search chose": {"r²SCAN": {"their mean energy over these cells', eV for each guest": -0.13, "the residual resistivity, in µΩ·cm": 29.2}, "PBEsol": {"their mean energy over these cells', eV for each guest": -0.07, "the residual resistivity, in µΩ·cm": 28.1}, "LDA": {"their mean energy over these cells', eV for each guest": -0.09, "the residual resistivity, in µΩ·cm": 27.6}}}, "the relaxed cells, in PBEsol": {"density, g/cm³": 5.06, "the perfect crystal's density, g/cm³": 5.09, "swelling over the perfect crystal with as many sites, % by volume (unsure by 0.5 points or more)": 1.5, "a guest's mean number of host atoms within 1.25 times its distance from the second nearest": {"Si": 4.1, "Co": 1.0}, "the largest principal strain of any cell against the perfect crystal, at equal volumes, % (unsure by up to 2 points)": 0.6, "rms move of the atoms from their sites, Å": 0.3, "shortest and typical distance from an atom of the first element to the nearest of the second, Å": {"C–C": [3.05, 4.87], "C–Co": [1.86, 2.03], "C–Si": [1.85, 2.01], "Co–Co": [2.65, 3.69], "Co–Si": [2.12, 2.24], "Si–Si": [2.41, 2.59]}}, "the first cell": {"vectors, Å": [[5.398, -8.034, 8.004], [-10.717, -7.975, -2.66], [8.07, -8.018, -10.637]], "atoms, Å": [["C", -2.92, -13.52, -10.87], ["C", -2.53, -16.71, 2.85], ["C", -7.9, -10.68, -2.55], ["C", -4.66, -7.43, -2.65], ["C", -0.14, -10.16, 5.27], ["C", 2.67, -14.44, -10.5], ["Si", 1.34, -14.85, -9.17], ["Si", 4.02, -11.99, -6.58], ["Si", 4.08, -11.89, -9.08], ["Si", 6.68, -9.35, -6.67], ["Si", 6.53, -9.41, -9.39], ["Si", -1.3, -14.82, -9.11], ["Si", 1.3, -17.36, -6.61], ["Si", 4.02, -14.65, -3.95], ["Si", 4.01, -14.69, -6.6], ["Si", 6.72, -12.01, -3.97], ["Si", 6.71, -12.04, -6.64], ["Si", -1.35, -17.31, -6.63], ["Si", -1.42, -17.4, -9.27], ["Si", 1.36, -14.67, -6.61], ["Si", 3.98, -17.25, -3.95], ["Si", 6.73, -14.66, -1.32], ["Si", 6.71, -14.66, -3.98], ["Si", 9.4, -12.02, -1.33], ["Si", 9.39, -12.03, -3.96], ["Si", 1.33, -17.29, -3.96], ["Si", 6.74, -17.33, -1.26], ["Si", 4.04, -6.65, -6.67], ["Si", 9.38, -14.7, -1.32], ["Si", 1.36, -19.98, -1.3], ["Si", 1.4, -20.09, -3.93], ["Si", 4.02, -17.27, -1.3], ["Si", -1.25, -11.8, -9.14], ["Si", 1.34, -9.28, -6.62], ["Si", -1.31, -14.65, -6.62], ["Si", 1.37, -12.01, -3.97], ["Si", 1.38, -12.01, -6.64], ["Si", 4.06, -9.34, -3.99], ["Si", 4.09, -9.3, -6.61], ["Si", -4.01, -14.65, -6.62], ["Si", -3.97, -14.61, -9.4], ["Si", -1.31, -12.02, -6.63], ["Si", 1.35, -14.66, -3.96], ["Si", 4.07, -12.0, -1.3], ["Si", 4.06, -12.02, -3.97], ["Si", 6.73, -9.35, -1.32], ["Si", 6.73, -9.36, -3.97], ["Si", -1.32, -14.66, -3.96], ["Si", 1.34, -17.32, -1.3], ["Si", 4.12, -14.63, 1.3], ["Si", 4.05, -14.65, -1.31], ["Si", 6.78, -12.0, 1.33], ["Si", 6.74, -12.01, -1.31], ["Si", -1.28, -17.36, -1.34], ["Si", -1.29, -17.35, -3.96], ["Si", 1.33, -14.66, -1.28], ["Si", 6.79, -14.69, 1.35], ["Si", -6.62, -11.98, -6.67], ["Si", 9.43, -12.04, 1.35], ["Si", -4.01, -9.34, -6.71], ["Si", -4.01, -11.99, -6.59], ["Si", -1.21, -9.35, -4.01], ["Si", -1.26, -9.39, -6.71], ["Si", 1.43, -6.66, -4.01], ["Si", -1.29, -12.0, -3.97], ["Si", 1.44, -9.36, -1.31], ["Si", 1.44, -9.38, -4.01], ["Si", 4.07, -6.74, -1.33], ["Si", 4.1, -6.68, -4.0], ["Si", -3.95, -12.07, -3.95], ["Si", -1.31, -14.67, -1.33], ["Si", 1.37, -12.01, 1.34], ["Si", 1.4, -12.01, -1.33], ["Si", 4.1, -9.32, 1.4], ["Si", 4.07, -9.37, -1.3], ["Si", -3.97, -14.67, -1.31], ["Si", -3.98, -14.69, -3.96], ["Si", -1.3, -11.96, -1.35], ["Si", 1.42, -14.7, 1.32], ["Si", 4.2, -11.92, 3.92], ["Si", 4.07, -12.0, 1.34], ["Si", 6.78, -9.45, 3.99], ["Si", 6.77, -9.36, 1.36], ["Si", -1.22, -14.55, 1.24], ["Si", 1.41, -4.0, -4.02], ["Si", -6.89, -9.61, -3.87], ["Si", -1.28, -17.4, 1.43], ["Si", -3.66, -6.68, -4.11], ["Si", -3.68, -9.43, -4.27], ["Si", -1.19, -6.71, -1.33], ["Si", -1.13, -6.79, -4.1], ["Si", 1.33, -4.2, -1.53], ["Si", -4.0, -12.01, -1.35], ["Si", -1.27, -9.35, 1.36], ["Si", -1.2, -9.33, -1.33], ["Si", 1.38, -6.71, 1.34], ["Si", 1.43, -6.72, -1.31], ["Si", -6.74, -11.98, -1.4], ["Si", -6.61, -12.12, -4.0], ["Si", -3.68, -9.39, -1.05], ["Si", -1.28, -11.95, 1.26], ["Si", 1.3, -9.34, 4.01], ["Si", 1.39, -9.34, 1.35], ["Si", 4.01, -6.67, 4.01], ["Si", 4.11, -6.73, 1.41], ["Si", -4.08, -11.93, 1.25], ["Si", -0.69, -14.5, 4.65], ["Si", -3.68, -4.07, -1.71], ["Si", 1.63, -12.19, 3.85], ["Si", 3.86, -9.4, 6.63], ["Si", 4.05, -9.32, 4.03], ["Si", -4.23, -14.48, 4.06], ["Si", -3.97, -14.51, 1.39], ["Si", -1.72, -12.29, 3.64], ["Si", -4.13, -17.08, 3.76], ["Si", -6.83, -6.58, -1.02], ["Si", -6.92, -9.36, -1.32], ["Si", 4.11, -14.82, -9.24], ["Si", -3.85, -6.59, -1.18], ["Si", 6.6, -12.05, -9.35], ["Si", -1.29, -3.97, -1.29], ["Si", -1.52, -17.17, -11.79], ["Si", -4.02, -9.32, 1.38], ["Si", 6.71, -14.69, -6.63], ["Si", -1.26, -6.62, 1.39], ["Si", 9.37, -12.03, -6.63], ["Si", 1.29, -4.18, 1.51], ["Si", 1.33, -17.35, -9.3], ["Si", 3.92, -19.92, -6.68], ["Si", 6.7, -17.28, -3.99], ["Si", -1.37, -9.3, 3.99], ["Si", 9.37, -14.68, -3.98], ["Si", 1.35, -6.65, 3.99], ["Si", 1.27, -19.96, -6.64], ["Si", -6.72, -11.92, 1.29], ["Si", 4.04, -17.35, -6.59], ["Si", 6.6, -19.96, -3.77], ["Si", 3.96, -9.27, -9.3], ["Si", 9.28, -17.34, -4.05], ["Si", 12.02, -14.75, -1.38], ["Si", 11.99, -14.68, -4.03], ["Si", 4.08, -19.8, -4.14], ["Si", -1.53, -14.74, -12.09], ["Si", 1.44, -11.87, -9.27], ["Co", -0.12, -15.99, -10.65], ["Co", 3.04, -12.65, -10.82], ["Co", 5.11, -10.73, -10.75], ["Co", -0.03, -18.65, -8.0], ["Co", 2.7, -16.08, -7.89], ["Co", 5.33, -13.38, -7.96], ["Co", 7.97, -10.72, -8.1], ["Co", 2.65, -18.68, -5.26], ["Co", 5.36, -16.01, -5.29], ["Co", 8.05, -13.36, -5.31], ["Co", 5.35, -18.63, -2.65], ["Co", 8.04, -16.03, -2.66], ["Co", 10.76, -13.37, -2.63], ["Co", -0.72, -13.31, -10.67], ["Co", -2.72, -15.97, -8.0], ["Co", 0.08, -13.32, -8.11], ["Co", 2.71, -10.59, -7.89], ["Co", 5.39, -7.98, -8.01], ["Co", 0.0, -15.98, -5.31], ["Co", 2.69, -13.34, -5.31], ["Co", 5.41, -10.69, -5.31], ["Co", 0.09, -18.73, -2.65], ["Co", 2.66, -15.97, -2.61], ["Co", 5.39, -13.34, -2.64], ["Co", 8.07, -10.68, -2.65], ["Co", 5.41, -16.0, 0.01], ["Co", 8.1, -13.35, 0.01], ["Co", -5.28, -13.31, -8.02], ["Co", -2.71, -10.69, -8.01], ["Co", -2.64, -13.34, -5.31], ["Co", 0.05, -10.7, -5.33], ["Co", 2.73, -7.99, -5.32], ["Co", -2.63, -16.02, -2.63], ["Co", 0.02, -13.32, -2.63], ["Co", 2.74, -10.69, -2.65], ["Co", 5.39, -8.03, -2.64], ["Co", -0.03, -16.03, 0.08], ["Co", 2.71, -13.32, 0.03], ["Co", 5.41, -10.67, 0.04], ["Co", 5.46, -13.32, 2.66], ["Co", 8.13, -10.69, 2.7], ["Co", -5.34, -10.65, -5.16], ["Co", -2.55, -8.03, -5.47], ["Co", -5.36, -13.35, -2.63], ["Co", -2.67, -10.64, -2.65], ["Co", 0.13, -8.04, -2.67], ["Co", 2.77, -5.34, -2.66], ["Co", -2.64, -13.29, -0.01], ["Co", 0.08, -10.66, 0.01], ["Co", 2.76, -8.01, 0.05], ["Co", -2.25, -14.83, 3.17], ["Co", 0.05, -13.41, 2.77], ["Co", 2.7, -10.64, 2.72], ["Co", 5.52, -8.01, 2.82], ["Co", 5.4, -10.67, 5.41], ["Co", 0.81, -2.67, -0.05], ["Co", -5.08, -9.31, -2.66], ["Co", -2.3, -5.37, -2.82], ["Co", -5.41, -10.57, -0.15], ["Co", -2.52, -7.95, 0.06], ["Co", 0.03, -5.26, 0.01], ["Co", -5.45, -13.24, 2.66], ["Co", -2.71, -10.65, 2.64], ["Co", 0.02, -8.01, 2.68], ["Co", 2.72, -5.32, 2.64], ["Co", -2.65, -13.39, 5.43], ["Co", -0.21, -12.15, 5.14], ["Co", 2.63, -8.03, 5.31], ["Co", 5.29, -8.1, 7.92]]}, "notes_on_the_results": {"doubts": ["A relaxation stopped early, with forces of up to 0.09 eV/Å and pressures of up to 0.5 GPa."]}, "run_times": ["relaxations with the learned potential PET-MAD, and not DFT, 5 runs (55 to 213 atoms): 48 to 142 s each on 4 vCPUs (AMD EPYC).", "PBEsol test for moments, in VASP, 4 runs (207 to 213 atoms): 1,403 to 2,445 s each on 32 vCPUs (AMD EPYC).", "PBEsol relaxation, in VASP, 7 runs (207 to 213 atoms): 954 to 6,536 s each on 32 vCPUs (AMD EPYC, Intel Xeon).", "r²SCAN single point with optical matrix elements, in VASP, 6 runs (207 to 213 atoms): 1,421 to 3,827 s each on 32 vCPUs (AMD EPYC, Intel Xeon).", "PBEsol single point with optical matrix elements, in VASP, 6 runs (207 to 213 atoms): 939 to 2,362 s each on 32 vCPUs (AMD EPYC, Intel Xeon).", "LDA single point with optical matrix elements, in VASP, 6 runs (207 to 213 atoms): 1,078 to 2,747 s each on 32 vCPUs (AMD EPYC, Intel Xeon)."]}